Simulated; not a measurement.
{"title": "A matched pair for the selective deposition of Mo: MoCl₅, with Hthd as the inhibitor, on TiN(100) and on SiO₂", "precursor": "MoCl₅ [molybdenum pentachloride]", "inhibitor": "Hthd [2,2,6,6-tetramethyl-3,5-heptanedione (enol)]", "co-reactant": "H₂ [hydrogen]", "series": ["Selective deposition: each precursor, after Hthd [2,2,6,6-tetramethyl-3,5-heptanedione (enol)], on two surfaces. The first is bare TiN(100), and the second is amorphous SiO₂ with 4.1 OH per nm²", "Selective deposition: MoCl₅ [molybdenum pentachloride], after each inhibitor, on two surfaces. The first is bare TiN(100), and the second is amorphous SiO₂ with 4.1 OH per nm²"], "method": "Plane-wave PAW DFT, on periodic slabs. Learned potentials quenched any glass and proposed the poses and paths, and r²SCAN+rVV10 refined the lowest, so it gives the structures, bond lengths and charges. The other functionals' energies are single points on those structures, with hybrids only where the slab has a gap. A lower pose or path may exist, and only a few sorts of first reaction were searched. On a layer those were up to three sorts at what is left of the surface, and one attack on the inhibitor.", "known_errors": "Such calculations failed our test of whether they predict a measured selectivity. A kinetic rule, which we fixed beforehand, turned their energies into a call of growth on one surface, on the other, or with no selectivity. It was right for 22 of 50 published cases (44%), where always saying “no selectivity” is right for 25. Of the 25 selective cases it got 6 and had 3 backwards, and it called 9 of the other 25 selective. Where all the functionals agreed it was right for 19 of 38. On 24 further cases it got 11, as does that same guess. This tests the slabs, the energies and that rule together, and says nothing of any one energy's accuracy. The simpler comparisons of rates that are given here weren't tested themselves, and neither they nor the methods' agreement should be read as a forecast of whether or where a film grows. Each surface is one small, ideal patch, which is taken to stay as it is. A rate is that of the most reactive site that was found, however scarce, so a face with few such sites can seem as reactive as one with many. Steps, grain boundaries, dirt, later reactions, the precursor's decomposition in the gas and the growth of nuclei are left out, so a ratio of first steps' rates isn't a film's selectivity. This method's transition states missed our check against measurements: r²SCAN+rVV10 put 18 of 19, mostly of small molecules on silicon and metals, lower against the gas than experiments do, and was off by 0.38 eV on average (76% of their mean size, or 3.7 decades in a rate at 250 °C), and rev-vdW-DF2 by 0.30 eV (59%). A second check judged r²SCAN+rVV10's mean errors by pass marks that we fixed beforehand. Its measurements are mostly of small molecules, and its desorptions mostly of weakly bound ones, near 200 K. The 55 free-energy barriers to desorption from metals were 22% off, mostly too high, which passes, but is no better than guessing one value for all (rev-vdW-DF2 was 30% off, mostly too low, and misses). Without Au and Ag r²SCAN+rVV10's error is 32%, which would miss. The 31 on bare oxides and graphite were 18% off, which passes (rev-vdW-DF2 was 29% off, and misses). The 20 prefactors of desorption were 1.5 decades off, mostly too high, which only just passes, but is no better than guessing one value for all. The 16 free-energy barriers to a first reaction on metals were 26% off, mostly too low, which misses (rev-vdW-DF2 was 26% off, mostly too low, and misses). The 14 free-energy barriers to a layer's decomposition on metals were 51% off, mostly too high, which misses, and is no better than guessing one value for all (rev-vdW-DF2 was 50% off, and misses). The worst was four times too high, in a perfect layer that left its fragments no free site, and 3 more layers gave no value. The 10 chances that a precursor reacts at a collision were 4.2 decades off, too high in 8, which misses, and is no better than guessing one value for all (rev-vdW-DF2 was 4.0 decades off, too high in 8, and misses). About half of those references are our estimates from the dose that saturates a face, whereas the calculation is for its best site. The 12 chances that H₂ or CH₄ reacts at a collision with a metal were 1.6 decades off, too high in 12, which passes (rev-vdW-DF2 was 1.0 decades off, too high in 10, and passes). The 43 full layers' densities were 27% off, which misses. On metals the outcome was right for 42 of 43 molecules that react on heating, and 18 of 27 that leave whole, which misses. Another 5 of its slowest cases hadn't ended. No rate was checked for a precursor of Mo, Ru or Hf, on a native oxide, or for any precursor on a layer. The SiO₂ slab isn't in its lowest form. The values here count from the slab as it was prepared, unless they say otherwise.", "definitions": "Energies are electronic ones, in eV, with no zero-point term. A binding energy, a top and a reaction energy count from the surface and the molecule apart, and are negative where they lie lower. A reaction's top is its highest saddle, or what stands in for one, and its products may lie higher still. Its barrier is that top above the whole molecule's bound state, as it's given. No barrier was searched between that state and the gas or a path's start, so the desorption barrier is taken as the binding's size. A reaction's values are those of the site where its path was followed, and its product may lie lower at another. A table of the fastest reaction's rates takes each method's own fastest at each temperature. But on a layer each reaction's way in from the gas was followed too, and gives the top where it's the harder step. A layer's loss counts from the intact layer, with any co-reactant apart. It's that of one of the better-held molecules, so a weaker one may go sooner, and the last ones later. A method that has no value for it is given r²SCAN+rVV10's in the fates. Those and the uptakes are a freshly dosed layer's, before any co-reactant. A star marks what is bound to the surface, and ·H a molecule or ligand that has taken up a hydrogen.", "rates": {"about": "Rates are by transition-state theory, from each named method's energies on r²SCAN+rVV10's structures, with a value for each temperature. The spread is the range of the methods' logarithms. rev-vdW-DF2 and optB88-vdW are close kin, so their agreement shows little. Gases are ideal, with their translation, rigid rotation, symmetry number and spin. Calculated vibrations are r²SCAN+rVV10's harmonic ones, of the whole molecule and of the surface's light atoms that it engages. A small imaginary one counts as real, and any under 50 cm⁻¹ is raised to that. Vibrations from the clean face are r²SCAN+rVV10's harmonic ones for the same sort of state without the inhibitor, so they leave out any entropy that crowding takes. Estimated vibrations come from a rule of ours, which turns a gas's rigid motions into soft vibrations and is fitted to calculated ones, so their prefactors are only typical ones. On 919 calculated states, most of them outside that fit, it misses the free energy's thermal part by 12% on average (about 13-fold in a rate at 280 °C), and by far more with bulky ligands, so it's shifted to match a like calculated state where there is one. Every site is taken to cover 0.2 nm², to match the calculated one, to ignore its neighbours and to trap each molecule that strikes it while it's empty. Desorption follows from that by detailed balance. “At once” marks a constant over kT/h, about 10¹³ s⁻¹, where this theory fails and no spread is given. A reaction's rate is how fast an unreacted site is converted for good, if that were its only reaction. A product can fall back until its by-product leaves, or until a further step uses it up, which is assumed to take a second. Only the time that a site spends unreacted is counted, so a rate can exceed that step's. A layer's group that leaves as a molecule counts as lost only once it's in the gas. An H atom that splits off an arriving molecule on a metal is assumed not to return. The rate includes the wait for a molecule, so it can't exceed the collisions, and methods that all reach that limit may still differ on the barrier. Tunnelling, other conformers and a weakly bound molecule's free gliding are left out, so the spread isn't the whole error. These are single steps on an ideal face, and not rates of growth.", "celsius": [250, 400, 550], "pressures_Pa": {"precursor": 10, "inhibitor": 100, "co-reactant": 100}}, "surfaces": {"TiN(100)": {"is": "bare TiN(100)", "work_function_eV": {"r²SCAN+rVV10": 2.79}}, "SiO₂": {"is": "amorphous SiO₂ with 4.1 OH per nm²", "note": "This is one patch of 1.5 nm² of one glass, whose sites differ from each other and from other patches'. It has strained small rings, and hollows about 5 Å deep.", "slab's_band_edges_from_the_vacuum_eV": {"r²SCAN+rVV10": {"highest_filled": -8.15, "lowest_empty": -1.93}, "HSE06-D3(BJ)": {"highest_filled": -9.09, "lowest_empty": -1.75}}}}, "precursor_on_the_clean_surfaces": {"TiN(100)": {"cell": "1.16 nm², 104 atoms before the gas, 3×3 k-points and 510 eV", "whole_molecule": {"held_by": "4 bonds between its Cl and the face's Ti and 1 bond between its Mo and the face's N", "shortest_distances_Å": {"its Cl to the face's Ti": 2.42, "its Mo to the face's N": 2.23}, "its_most_stretched_bond": "Mo–Cl, by 10%", "bader_charge_of_the_bound_molecule_e": -1.43, "binding_energy_eV": {"r²SCAN+rVV10": -6.57, "rev-vdW-DF2": -5.69, "optB88-vdW": -5.89, "spread": "0.88 eV (13%)"}, "vibrations": "calculated", "desorption": {"log10_prefactor_per_second_at_400_C": 18.9, "log10_rate_constant_per_second": {"r²SCAN+rVV10": [-43.1, -29.3, -20.5], "rev-vdW-DF2": [-34.6, -22.7, -15.1], "optB88-vdW": [-36.6, -24.2, -16.4], "spread": [8.5, 6.6, 5.4]}}}, "fastest_reaction_by_r²SCAN+rVV10_at_400_C": {"equation": "MoCl₅ → MoCl₄* + Cl*", "doubts": ["Some of these results are doubtful; see the notes after them."], "sort": "scission of its Mo–Cl bond", "lengths_at_its_top_Å": {"Mo–Cl, parting": 3.46}, "bader_charge_of_the_gas's_atoms_at_its_end_e": -1.78, "reaction_energy_eV": {"r²SCAN+rVV10": -6.79, "rev-vdW-DF2": -5.97, "optB88-vdW": -6.19, "spread": "0.82 eV (12%)"}, "vibrations": "calculated", "log10_prefactor_per_second_at_400_C": 12.8, "notes_on_the_results": {"doubts": ["By r²SCAN+rVV10 at 400 °C its product mostly falls back, so its rate rests on the assumed further step, and would be higher if that is quicker."]}}}, "SiO₂": {"whole_molecule": {"held_by": "1 bond between its Mo and the face's O and 1 hydrogen bond between its Cl and the face's H", "shortest_distances_Å": {"its Mo to the face's O": 2.28, "its Cl to the face's H": 2.11}, "bader_charge_of_the_bound_molecule_e": -0.04, "binding_energy_eV": {"r²SCAN+rVV10": -1.08, "rev-vdW-DF2": -0.9, "optB88-vdW": -1.18, "HSE06-D3(BJ)": -1.15, "spread": "0.28 eV (26%)"}, "vibrations": "calculated", "desorption": {"log10_prefactor_per_second_at_400_C": 17.6, "log10_rate_constant_per_second": {"r²SCAN+rVV10": [8.3, 10.4, 11.7], "rev-vdW-DF2": [10.0, 11.7, 12.8], "optB88-vdW": [7.4, 9.7, 11.1], "HSE06-D3(BJ)": [7.6, 9.9, 11.3], "spread": [2.6, 2.0, 1.7]}}}, "fastest_reaction_by_r²SCAN+rVV10_at_400_C": {"equation": "O–H* + MoCl₅ → O–MoCl₄* + HCl", "doubts": ["Some of these results are doubtful; see the notes after them."], "sort": "exchange of its Cl with the face's O–H", "lengths_at_its_top_Å": {"O–H, parting": 1.83, "H–Cl, forming": 1.31, "Mo–O, forming": 1.96}, "reaction_energy_with_the_by_product_in_the_gas_eV": {"r²SCAN+rVV10": -0.2, "rev-vdW-DF2": -0.15, "optB88-vdW": -0.4, "HSE06-D3(BJ)": -0.35, "spread": "0.25 eV (125%)"}, "the_same_with_the_product_settled_to_a_lower_form_which_the_rates_do_not_use_eV": {"r²SCAN+rVV10": -0.67, "rev-vdW-DF2": -0.5, "optB88-vdW": -0.65, "HSE06-D3(BJ)": -0.72, "spread": "0.22 eV (33%)"}, "desorption_barrier_of_the_by_product_eV": {"r²SCAN+rVV10": 0.34, "rev-vdW-DF2": 0.31, "optB88-vdW": 0.4, "HSE06-D3(BJ)": 0.37, "spread": "0.09 eV (26%)"}, "vibrations": "calculated", "log10_prefactor_per_second_at_400_C": 13.3, "notes_on_the_results": {"doubts": ["Another proposed path, which might be lower, came to nothing in DFT."]}}, "other_reactions": [{"equation": "MoCl₅ → MoCl₄* + Cl*", "no_result": "DFT followed it, but its top, its product or its rate was unsound, so its values are left out. As calculated it wasn't clearly faster than those that are given, though it might be."}]}}, "inhibitor_on_the_clean_surfaces": {"TiN(100)": {"cell": "1.78 nm², 160 atoms before the gas, 3×3 k-points and 540 eV", "whole_molecule": {"held_by": "2 bonds between its O and the face's Ti and 1 bond between its C and the face's Ti", "shortest_distances_Å": {"its O to the face's Ti": 2.01, "its C to the face's Ti": 2.3}, "its_most_stretched_bond": "C–O, by 14%", "bader_charge_of_the_bound_molecule_e": -1.24, "binding_energy_eV": {"r²SCAN+rVV10": -2.37, "rev-vdW-DF2": -1.81, "optB88-vdW": -2.16, "spread": "0.56 eV (24%)"}, "vibrations": "calculated", "desorption": {"log10_prefactor_per_second_at_400_C": 19.3, "log10_rate_constant_per_second": {"r²SCAN+rVV10": [-2.8, 2.2, 5.3], "rev-vdW-DF2": [2.6, 6.4, 8.7], "optB88-vdW": [-0.8, 3.7, 6.6], "spread": [5.4, 4.2, 3.4]}}}, "fastest_reaction_by_r²SCAN+rVV10_at_400_C": {"equation": "Hthd → thd* + H*, by O–H scission, with the H going to the face's N", "doubts": ["Some of these results are doubtful; see the notes after them."], "sort": "scission of its O–H bond at the face's N", "lengths_at_its_top_Å": {"O–H, parting": 1.15, "H–N, forming": 1.41}, "bader_charge_of_the_gas's_atoms_at_its_end_e": -0.51, "reaction_energy_eV": {"r²SCAN+rVV10": -2.04, "rev-vdW-DF2": -1.64, "optB88-vdW": -1.94, "spread": "0.40 eV (20%)"}, "vibrations": "calculated", "log10_prefactor_per_second_at_400_C": 14.4, "notes_on_the_results": {"doubts": ["By r²SCAN+rVV10 at 400 °C its H could return within a second, so its rate holds only if that H is carried off."]}}, "other_reactions": [{"equation": "Hthd → C₁₁H₁₉O₂* + H*, by C–H scission, with the H going to the face's N", "r²SCAN+rVV10": {"reaction_energy_eV": -0.36}, "notes_on_the_results": {"doubts": ["At 400 °C its product mostly falls back."]}}]}, "SiO₂": {"whole_molecule": {"held_by": "1 hydrogen bond between its O and the face's H", "shortest_distances_Å": {"its O to the face's H": 1.71}, "bader_charge_of_the_bound_molecule_e": 0.04, "binding_energy_eV": {"r²SCAN+rVV10": -1.26, "rev-vdW-DF2": -1.15, "optB88-vdW": -1.53, "HSE06-D3(BJ)": -1.34, "ωB97M-V": -1.33, "spread": "0.38 eV (30%)"}, "vibrations": "calculated", "desorption": {"log10_prefactor_per_second_at_400_C": 18.3, "log10_rate_constant_per_second": {"r²SCAN+rVV10": [7.5, 9.9, 11.4], "rev-vdW-DF2": [8.6, 10.8, 12.1], "optB88-vdW": [5.0, 7.9, 9.8], "HSE06-D3(BJ)": [6.7, 9.3, 10.9], "ωB97M-V": [6.9, 9.5, 11.0], "spread": [3.6, 2.9, 2.3]}}}, "fastest_reaction_by_r²SCAN+rVV10_at_400_C": {"equation": "OH* + Hthd → thd* + H₂O", "sort": "condensation of its O–H with the face's O–H group", "lengths_at_its_top_Å": {"O–H, parting": 1.55, "Si–O, parting": 2.01, "H–O, forming": 1.0, "Si–O, forming": 1.68}, "reaction_energy_with_the_by_product_in_the_gas_eV": {"r²SCAN+rVV10": -0.17, "rev-vdW-DF2": -0.11, "optB88-vdW": -0.48, "HSE06-D3(BJ)": -0.32, "ωB97M-V": -0.36, "spread": "0.37 eV (218%)"}, "the_same_with_the_product_settled_to_a_lower_form_which_the_rates_do_not_use_eV": {"r²SCAN+rVV10": -0.32, "rev-vdW-DF2": -0.19, "optB88-vdW": -0.5, "HSE06-D3(BJ)": -0.35, "ωB97M-V": -0.47, "spread": "0.31 eV (97%)"}, "desorption_barrier_of_the_by_product_eV": {"r²SCAN+rVV10": 0.44, "rev-vdW-DF2": 0.34, "optB88-vdW": 0.41, "HSE06-D3(BJ)": 0.35, "ωB97M-V": 0.4, "spread": "0.10 eV (23%)"}, "vibrations": "calculated", "log10_prefactor_per_second_at_400_C": 12.0}, "other_reactions": [{"equation": "Hthd → thd* + H*, by O–H scission, opening one of the face's Si–O bonds", "doubts": ["Some of these results are doubtful; see the notes after them."], "r²SCAN+rVV10": {"reaction_energy_eV": -0.61}, "notes_on_the_results": {"doubts": ["At 400 °C its product mostly falls back.", "Its reaction energy is that of a lower form of the product, to which no way was calculated."]}}]}}, "inhibitor_layers": {"TiN(100)": {"form": "a layer of C₁₁H₁₉O₂ from Hthd, held by O–Ti bonds (Hthd → C₁₁H₁₉O₂* + ½ H₂)", "molecules_in_the_cell": 3, "molecules_per_nm2": 1.7, "height_Å": 5.9, "bonds_to_the_face": {"O–Ti": {"for_each_molecule": 2.0, "mean_Å": 1.97}}, "share_of_the_face_hidden_from_above": 0.86, "widest_opening_from_above_Å": 2.7, "widest_opening_with_one_missing_Å": 4.3, "energy_of_adding_the_first_eV": {"r²SCAN+rVV10": -2.57, "rev-vdW-DF2": -2.17, "optB88-vdW": -2.51, "spread": "0.40 eV (16%)"}, "loss_by_H₂": {"equation": "C₁₁H₁₉O₂* + H₂ → Hthd + H*", "doubts": ["Its top is the highest structure on the lowest way through all that DFT's search calculated, and may be no true saddle.", "Some of these results are doubtful; see the notes after them."], "note": "In r²SCAN+rVV10 its top is crossed far faster than this, and the rate is set by the escape of what leaves.", "reaction_energy_with_the_by_product_adsorbed_eV": {"r²SCAN+rVV10": 1.21, "rev-vdW-DF2": 1.29, "optB88-vdW": 1.33, "spread": "0.12 eV (10%)"}, "reaction_energy_with_the_by_product_in_the_gas_eV": {"r²SCAN+rVV10": 2.76, "rev-vdW-DF2": 2.46, "optB88-vdW": 2.97, "spread": "0.51 eV (18%)"}, "vibrations": "calculated and estimated", "log10_rate_per_molecule_per_second": {"r²SCAN+rVV10": [-16.9, -11.0, -7.3], "rev-vdW-DF2": [-14.0, -8.8, -5.7], "optB88-vdW": [-18.9, -12.6, -8.6], "spread": [4.9, 3.8, 2.9]}, "notes_on_the_results": {"doubts": ["An approximate top stands in for its transition state, so its rate is rough.", "Its top has no imaginary vibration among the atoms that were moved, so it's very flat, or needs more of the face to move."]}}}, "SiO₂": {"form": "a layer of C₁₁H₁₉O₂ from Hthd, held by O–Si bonds, in place of some of the face's OH (Hthd + OH* → C₁₁H₁₉O₂* + H₂O)", "doubts": ["Some of these results are doubtful; see the notes after them."], "molecules_in_the_cell": 2, "molecules_per_nm2": 1.4, "height_Å": 4.9, "bonds_to_the_face": {"O–Si": {"for_each_molecule": 1.5, "mean_Å": 1.77}}, "hydrogen_bonds": {"the face's O–H to its O": {"for_each_molecule": 0.5, "mean_Å": 1.92}}, "share_of_the_face_hidden_from_above": 0.73, "widest_opening_from_above_Å": 3.4, "widest_opening_with_one_missing_Å": 6.9, "face's_protons_left_in_the_cell": {"O–H": 4}, "energy_of_adding_the_first_eV": {"r²SCAN+rVV10": -0.32, "rev-vdW-DF2": -0.19, "optB88-vdW": -0.5, "HSE06-D3(BJ)": -0.35, "ωB97M-V": -0.46, "spread": "0.31 eV (97%)"}, "loss_by_heat": {"equation": "C₁₁H₁₉O₂* + H* → Hthd", "doubts": ["Some of these results are doubtful; see the notes after them."], "reaction_energy_with_the_by_product_in_the_gas_eV": {"r²SCAN+rVV10": 3.46, "rev-vdW-DF2": 3.07, "optB88-vdW": 3.61, "HSE06-D3(BJ)": 3.58, "ωB97M-V": 3.58, "spread": "0.54 eV (16%)"}, "vibrations": "calculated", "log10_rate_per_molecule_per_second": {"r²SCAN+rVV10": [-13.5, -6.4, -2.3], "rev-vdW-DF2": [-9.7, -3.7, -0.3], "optB88-vdW": [-14.9, -7.6, -2.9], "HSE06-D3(BJ)": [-14.6, -7.3, -2.9], "ωB97M-V": [-14.6, -7.3, -2.8], "spread": [5.2, 3.9, 2.6]}, "notes_on_the_results": {"doubts": ["The layer is crowded, in that its weakest molecule gains up to 0.5 eV less than a lone one in r²SCAN+rVV10. Any one molecule's loss can relieve that, so a fast loss may only thin the layer."]}}, "loss_by_H₂": {"equation": "C₁₁H₁₉O₂* + H₂ → Hthd + H*", "doubts": ["Some of these results are doubtful; see the notes after them."], "reaction_energy_with_the_by_product_in_the_gas_eV": {"r²SCAN+rVV10": 1.49, "rev-vdW-DF2": 1.33, "optB88-vdW": 1.79, "HSE06-D3(BJ)": 1.47, "ωB97M-V": 1.62, "spread": "0.46 eV (31%)"}, "vibrations": "calculated", "log10_rate_per_molecule_per_second": {"r²SCAN+rVV10": [-15.4, -11.2, -8.6], "rev-vdW-DF2": [-14.8, -10.8, -8.2], "optB88-vdW": [-15.3, -11.2, -8.5], "HSE06-D3(BJ)": [-15.2, -11.1, -8.5], "ωB97M-V": [-17.0, -12.5, -9.6], "spread": [2.2, 1.7, 1.4]}, "notes_on_the_results": {"doubts": ["The layer is crowded, in that its weakest molecule gains up to 0.5 eV less than a lone one in r²SCAN+rVV10. Any one molecule's loss can relieve that, so a fast loss may only thin the layer."]}}, "notes_on_the_results": {"doubts": ["At 200 °C, with the inhibitor at 100 Pa and what it gives off at 0.1 Pa, this layer's free energy is up to 0.2 eV a cell above that of a layer of 1 molecule, by r²SCAN+rVV10 and a lone molecule's thermal terms. So it would fill only with more of the inhibitor, or less of that gas."]}}}, "precursor_on_a_full_layer": {"TiN(100)": {"cell": "1.78 nm², with 256 atoms in the slab and its layer, 2×2 k-points and a cutoff of 540 eV", "whole_molecule": {"held_by": "bonding of its Cl to the face's Ti and bonding of its Mo to the face's N", "shortest_distances_Å": {"its Cl to the face's Ti": 2.37}, "height_of_its_Mo_above_the_undisturbed_layer's_highest_heavy_atom_Å": -3.3, "bader_charge_of_the_bound_molecule_e": -1.6, "binding_energy_eV": {"r²SCAN+rVV10": -5.58, "rev-vdW-DF2": -4.66, "optB88-vdW": -4.96, "spread": "0.92 eV (16%)"}, "vibrations": "estimated", "desorption": {"log10_prefactor_per_second_at_400_C": 19.3, "log10_rate_constant_per_second": {"r²SCAN+rVV10": [-33.7, -21.9, -14.4], "rev-vdW-DF2": [-24.8, -15.0, -8.8], "optB88-vdW": [-27.7, -17.2, -10.6], "spread": [8.9, 6.9, 5.6]}}}, "reactions": "No further reaction was searched, since in the learned potential the precursor reacts freely with the face itself. The products of scission of its Mo–Cl bond didn't keep their bonds as DFT relaxed them."}, "SiO₂": {"not_searched": ["The clean face's reaction MoCl₅ → MoCl₄* + Cl* wasn't searched here."], "whole_molecule": {"held_by": "no bond or hydrogen bond, going by distances", "shortest_distances_Å": {"its Cl to the face's Si": 3.56}, "height_of_its_Mo_above_the_undisturbed_layer's_highest_heavy_atom_Å": -0.9, "bader_charge_of_the_bound_molecule_e": -0.01, "binding_energy_eV": {"r²SCAN+rVV10": -0.66, "rev-vdW-DF2": -0.58, "optB88-vdW": -0.87, "HSE06-D3(BJ)": -0.81, "spread": "0.29 eV (44%)"}, "vibrations": "estimated", "desorption": {"log10_prefactor_per_second_at_400_C": 16.5, "log10_rate_constant_per_second": {"r²SCAN+rVV10": [11.6, 12.7, "at once"], "rev-vdW-DF2": [12.3, "at once", "at once"], "optB88-vdW": [9.5, 11.1, 12.1], "HSE06-D3(BJ)": [10.1, 11.6, 12.5], "spread": [2.8, null, null]}}}, "fastest_reaction_by_r²SCAN+rVV10_at_400_C": {"equation": "O–H* + MoCl₅ → O–MoCl₄* + HCl", "sort": "exchange of its Cl with the face's O–H", "lengths_at_its_top_Å": {"O–H, parting": 1.26, "H–Cl, forming": 1.54, "Mo–O, forming": 1.86}, "reaction_energy_with_the_by_product_in_the_gas_eV": {"r²SCAN+rVV10": 0.49, "rev-vdW-DF2": 0.61, "optB88-vdW": 0.35, "HSE06-D3(BJ)": 0.32, "spread": "0.29 eV (59%)"}, "vibrations": "calculated and from the clean face and estimated", "log10_prefactor_per_second_at_400_C": 11.1, "notes_on_the_results": {"doubts": ["The search met a form of the layer that lies 0.32 eV below the one that it was given, and its energies count from that."]}}, "notes_on_the_results": {"doubts": ["The search met a form of the layer that lies 0.32 eV below the one that it was given, and its energies count from that."]}}}, "precursor_on_a_layer_with_one_molecule_missing": {"TiN(100)": {"cell": "1.78 nm², with 224 atoms in the slab and its layer, 2×2 k-points and a cutoff of 540 eV", "not_searched": ["No further reaction was searched, since in the learned potential the precursor reacts freely with the face itself."], "whole_molecule": {"held_by": "bonding of its Cl to the face's Ti and bonding of its Mo to the face's N", "shortest_distances_Å": {"its Cl to the face's Ti": 2.42}, "height_of_its_Mo_above_the_undisturbed_layer's_highest_heavy_atom_Å": -3.2, "bader_charge_of_the_bound_molecule_e": -1.59, "binding_energy_eV": {"r²SCAN+rVV10": -6.71, "rev-vdW-DF2": -5.81, "optB88-vdW": -6.12, "spread": "0.90 eV (13%)"}, "vibrations": "estimated", "desorption": {"log10_prefactor_per_second_at_400_C": 19.3, "log10_rate_constant_per_second": {"r²SCAN+rVV10": [-44.5, -30.3, -21.3], "rev-vdW-DF2": [-35.9, -23.6, -15.8], "optB88-vdW": [-38.8, -25.9, -17.7], "spread": [8.6, 6.7, 5.5]}}}, "fastest_reaction_by_r²SCAN+rVV10_at_400_C": {"equation": "MoCl₅ → MoCl₄* + Cl*", "doubts": ["Some of these results are doubtful; see the notes after them."], "sort": "scission of its Mo–Cl bond", "lengths_at_its_top_Å": {"Mo–Cl, parting": 3.46}, "reaction_energy_eV": {"r²SCAN+rVV10": -6.62, "rev-vdW-DF2": -5.78, "optB88-vdW": -6.09, "spread": "0.84 eV (13%)"}, "vibrations": "from the clean face and estimated", "log10_prefactor_per_second_at_400_C": 13.2, "notes_on_the_results": {"doubts": ["By r²SCAN+rVV10 at 400 °C its product mostly falls back, so its rate rests on the assumed further step, and would be higher if that is quicker."]}}}, "SiO₂": {"not_searched": ["The clean face's reaction MoCl₅ → MoCl₄* + Cl* wasn't searched here."], "whole_molecule": {"held_by": "bonding of its Mo to the face's O and hydrogen bonding of its Cl to the face's H", "shortest_distances_Å": {"its Cl to the face's H": 2.09, "its Mo to the face's O": 2.23}, "height_of_its_Mo_above_the_undisturbed_layer's_highest_heavy_atom_Å": -1.0, "bader_charge_of_the_bound_molecule_e": -0.07, "binding_energy_eV": {"r²SCAN+rVV10": -1.27, "rev-vdW-DF2": -1.09, "optB88-vdW": -1.35}, "vibrations": "estimated", "desorption": {"log10_prefactor_per_second_at_400_C": 17.6, "log10_rate_constant_per_second": {"r²SCAN+rVV10": [5.9, 8.5, 10.2], "rev-vdW-DF2": [7.6, 9.8, 11.2], "optB88-vdW": [5.1, 7.9, 9.7], "HSE06-D3(BJ)": [5.6, 8.3, 10.0], "spread": [2.5, 1.9, 1.5]}}}}}, "comparison": {"about": "These are calculated steps on ideal slabs, and no forecast of whether or where a film grows, even where the methods agree. A rule that we built on such steps called 22 of 50 published cases of selective deposition rightly (44%), where always saying “no selectivity” gets 25. What follows comes from the same states as the rates above. The precursor's uptake is how often an empty site gains it for at least a second. Where the bound molecule stays that long, every collision is assumed to count, less any that a calculated saddle before that state turns back. Otherwise it's the collisions times the chance of its likeliest reaction that leaves its central atom there. It has a range where a product can fall back or carry that atom off, or where the whole molecule, if it ignored its neighbours, would fill most sites but leaves within a second, as the further step that uses that state up takes a second or no time. Where r²SCAN+rVV10 has a by-product leave within that second, its calculated exit is the further step, and gives no range. By our own criterion the inhibitor stays where a lone molecule takes the layer's form within 100 s at 100 Pa, and then can't return to the gas within a second. A form that loses an H to a metal, or an acidic one to a bare metallic nitride's N or a metal's adsorbed O (whose hop to the metal is assumed), stays instead unless it's over 0.2 eV uphill in free energy, with that H adsorbed or gone as H₂ at 0.1 Pa, and always where we lack the H's energy. The layer is then taken to be complete, unless heat removes one of its molecules, or takes one over the top of a scission on a metal (other than a β hydrogen's), within a second, which may only thin it, and the precursor then has no rate. Nor has it where a form that wouldn't last crosses such a top, or loses one of two fragments other than H, sooner than it returns to the gas. Otherwise, where no form stays the surface is taken to be clean, though a few molecules may still break there, and where only another form does, whose layer wasn't calculated, the precursor has no rate. A layer is full by our own cut-off on what a further molecule gains, and a missing molecule's site is as it was before the inhibitor came. Further bonds, cross-links and reactions of a molecule's leftover ligands are left out, and only a few sorts of loss were searched. A form that has given off a by-product is assumed not to return, though on a hydroxylated oxide it might, by taking a neighbouring OH's proton.", "the_inhibitor's_fate": {"TiN(100)": {"note": "These leave out its decomposition, which has no calculated rate.", "r²SCAN+rVV10": ["stays unless it decomposes", "stays unless it decomposes", "stays unless it decomposes"], "rev-vdW-DF2": ["stays unless it decomposes", "stays unless it decomposes", "stays unless it decomposes"], "optB88-vdW": ["stays unless it decomposes", "stays unless it decomposes", "stays unless it decomposes"]}, "SiO₂": {"r²SCAN+rVV10": ["stays but may not fill its layer", "stays but may not fill its layer", "stays but may not fill its layer"], "rev-vdW-DF2": ["reacts too slowly to stay", "reacts too slowly to stay", "reacts too slowly to stay"], "optB88-vdW": ["stays", "stays", "stays"], "HSE06-D3(BJ)": ["stays", "stays but may not fill its layer", "stays but may not fill its layer"], "ωB97M-V": ["stays", "stays", "stays"]}}, "log10_of_the_precursor's_uptake_on_TiN(100)_over_that_on_SiO₂": {"without the inhibitor": {"r²SCAN+rVV10": [1.0, 1.8, 2.2], "rev-vdW-DF2": [2.0, 2.5, 2.8], "optB88-vdW": [0.0, 0.4, 1.0], "spread": [2.0, 2.1, 1.8]}}, "at_400_C": {"the inhibitor": "By r²SCAN+rVV10, on TiN(100) the inhibitor stays unless it decomposes, and on SiO₂ it stays but may not fill its layer. On TiN(100) the layer's form lasts only if the H that it loses is carried off. On TiN(100) no rate is given for the layer's loss by heat. On SiO₂ the full layer's free energy is up to 0.3 eV a cell above that of 1 of its 2 molecules, with its by-product at 0.1 Pa, so it may not fill. By rev-vdW-DF2, on SiO₂ it reacts too slowly to stay.", "without the inhibitor": "By r²SCAN+rVV10, on TiN(100) the precursor binds by 6.6 eV and stays, and is assumed to be taken up at every collision, which is an upper limit, as any barrier on its way in is left out. On SiO₂ the precursor is taken up by reacting (O–H* + MoCl₅ → O–MoCl₄* + HCl), at about 10^2 s⁻¹. On SiO₂ that reaction may have an easier way than the one that is given, so the rate may be too low. Its calculated uptake is at least tenfold faster on TiN(100) by r²SCAN+rVV10 and rev-vdW-DF2, but within tenfold on the two by optB88-vdW. It's over 1 s⁻¹ on both by all 3 methods."}}}